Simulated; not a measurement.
{"material": "amorphous Si₅₂Sr₄₀Mg₈ oxide", "family": "silicate glasses and oxynitrides", "design": {"base": "Si", "second": "Mg", "second_percent": 8, "third": "Sr", "third_percent": 40, "fourth": null, "fourth_percent": 0, "nitrogen": 0}, "nominal_atomic_percent": {"Mg": 3.17, "O": 60.32, "Si": 20.63, "Sr": 15.87}, "method": "One cell of this glass, which learned potentials quenched from the melt and DFT then relaxed. One cell's values scatter about the glass's. Springs kept the hot anions from pairing. So fast a quench leaves more disorder than a real glass has, and the composition may really crystallise or unmix. VASP then calculated the cells in r²SCAN+rVV10 at one k-point, without spin. A cell counts as relaxed if no force is over 0.15 eV/Å. A learned potential proposes how the ions follow a strain or a field, and directions in which it slides are pinned. That can leave one cell's modulus a fifth too high. The moduli are Voigt's averages, an upper bound. Neighbours are counted within 1.32 times the cation's usual distance to its three nearest anions, and their means are over the cations. The mean bond length averages each kind of bond's median. The formation energy is from the elements' crystals and molecules, whose runs had their own cutoff and k-meshes, with no correction. The electrons' responses are plain r²SCAN's. The spectrum is of independent electrons on a finer mesh, with the empty bands raised by HSE06's shift. Tauc's line is fitted where α is 30,000 to 200,000 per cm, and no gap is given where it ends well below the cells' lowest transitions. The index is at 633 nm, from ε∞ in a finite field, with that spectrum's dispersion.", "check_against_measurements": {"summary": "Against measurements on dense films and bulk glasses of oxides and oxynitrides, this method's mean error, and its root-mean-square error in a change, were: density 1% low and 5% (45 cases); Young's modulus 18% low and 21% (29 cases); index 1% high and 3% (34 cases); dielectric constant κ 3% low and 37% (76 cases); Tauc gap 13% low and 23% (31 cases, and 1 with no value). Over amorphous materials of all sorts, they were 1% high and 2% for 50 bond lengths, and 1% high and 13% for 53 coordination numbers. No formation energy or thermal conductivity was compared.", "properties": {"density": {"bar": "met", "least_change_taken_as_resolved": "12%"}, "Young's modulus": {"bar": "missed, with an error in a change of 21% (23% among films), against a bar of 11% and 64% for predicting no change", "least_change_taken_as_resolved": "26%"}, "refractive index": {"bar": "missed, with an error in a change of 4.1% among films, against a bar of 3.5% and 19% for predicting no change", "least_change_taken_as_resolved": "7%"}, "dielectric constant κ": {"bar": "missed, with an error in a change of 37% (45% among films), against a bar of 15% and 90% for predicting no change", "least_change_taken_as_resolved": "57%"}, "Tauc gap": {"bar": "missed, with an error in a change of 23%, against a bar of 9% and 39% for predicting no change", "least_change_taken_as_resolved": "26%"}, "mean bond length": {"bar": "missed, with an error in a change of 2.7% among films, against a bar of 2% and 22% for predicting no change", "least_change_taken_as_resolved": "4%"}, "mean coordination number": {"bar": "missed, with an error in a change of 13% (15% among films), against a bar of 10% and 69% for predicting no change", "least_change_taken_as_resolved": "17%"}}}, "atoms_in_the_cell": {"Mg": 3, "O": 61, "Si": 21, "Sr": 16}, "density_g_per_cm3": 3.381, "youngs_modulus_gpa": 64.046, "mean_coordination": 5.25, "mean_bond_length_angstrom": 2.164, "formation_energy_ev_per_atom": -3.161, "bulk_modulus_gpa": 50.698, "shear_modulus_gpa": 24.835, "failures": [], "structure_from_the_learned_potential": {"cubic_cell_side_angstrom": 11.472, "positions_angstrom": {"Mg": [[5.739, 8.819, 9.011], [9.51, 9.315, 10.953], [0.53, 5.48, 7.171]], "O": [[1.723, 9.562, 4.873], [3.19, 6.287, 10.937], [0.948, 5.792, 1.701], [10.653, 10.381, 4.996], [8.574, 9.665, 3.604], [0.39, 6.444, 5.443], [4.358, 3.138, 3.293], [10.765, 4.158, 3.251], [3.849, 8.071, 1.803], [8.399, 5.26, 7.497], [0.948, 7.129, 8.422], [0.811, 0.49, 3.869], [0.85, 0.226, 6.46], [4.193, 7.484, 8.712], [0.981, 9.718, 8.136], [9.284, 6.008, 4.413], [9.143, 2.913, 8.429], [11.025, 8.521, 10.162], [3.132, 1.463, 1.516], [10.661, 7.993, 3.716], [6.087, 9.594, 1.449], [4.834, 8.085, 5.266], [4.674, 3.481, 0.686], [4.138, 1.533, 9.915], [2.324, 3.279, 8.827], [2.444, 5.082, 7.051], [5.659, 1.23, 1.726], [8.592, 7.862, 0.382], [6.176, 10.64, 9.751], [6.569, 8.529, 7.19], [4.694, 4.36, 8.582], [6.135, 7.001, 0.739], [8.53, 11.016, 11.312], [8.419, 3.428, 4.379], [4.24, 9.752, 7.235], [6.119, 10.599, 5.616], [3.754, 2.826, 6.56], [8.613, 9.733, 9.098], [8.721, 0.96, 6.62], [4.644, 8.663, 10.896], [9.696, 7.9, 6.207], [8.519, 4.968, 2.182], [7.033, 7.339, 9.696], [1.178, 3.237, 1.749], [3.237, 6.365, 4.069], [11.048, 0.419, 8.89], [5.052, 5.405, 5.665], [2.194, 0.582, 8.66], [11.002, 10.135, 2.396], [10.471, 4.315, 0.585], [7.974, 0.934, 9.245], [2.205, 8.64, 10.184], [10.708, 5.086, 8.775], [6.62, 2.33, 7.525], [7.998, 5.39, 11.151], [9.888, 1.039, 2.806], [1.607, 2.094, 10.871], [8.249, 2.902, 0.287], [0.561, 0.733, 1.214], [5.816, 6.391, 3.37], [10.68, 4.002, 6.496]], "Si": [[4.788, 6.571, 4.569], [10.416, 7.031, 5.091], [8.092, 1.779, 7.826], [8.766, 4.338, 0.678], [1.682, 1.895, 1.007], [5.447, 9.291, 6.257], [0.089, 4.477, 1.853], [9.199, 4.58, 3.646], [10.144, 9.531, 3.678], [2.616, 1.873, 9.575], [5.175, 8.374, 0.991], [7.447, 6.956, 11.181], [9.679, 4.324, 7.744], [4.565, 2.396, 1.867], [0.797, 10.809, 5.096], [7.768, 10.888, 9.842], [11.255, 0.292, 2.576], [0.805, 11.354, 8.093], [3.422, 3.947, 7.711], [3.519, 7.631, 10.155], [0.864, 8.51, 9.262]], "Sr": [[4.721, 0.624, 7.46], [6.098, 3.292, 5.215], [7.631, 0.006, 2.148], [8.417, 10.041, 6.398], [6.049, 3.138, 10.196], [1.113, 5.28, 10.331], [2.625, 4.152, 4.776], [6.103, 6.074, 7.719], [4.558, 11.174, 0.098], [10.26, 1.987, 5.18], [7.754, 7.511, 2.783], [2.604, 7.939, 6.664], [4.095, 5.573, 1.67], [1.723, 7.897, 2.963], [9.344, 7.328, 8.508], [10.033, 1.641, 10.599]]}}, "structure_relaxed_by_dft": {"cubic_cell_side_angstrom": 11.431, "positions_angstrom": {"Mg": [[5.732, 8.787, 8.971], [9.487, 9.28, 10.952], [0.54, 5.471, 7.169]], "O": [[1.754, 9.528, 4.843], [3.165, 6.282, 10.906], [0.937, 5.762, 1.685], [10.643, 10.35, 4.976], [8.536, 9.629, 3.621], [0.395, 6.404, 5.424], [4.296, 3.133, 3.276], [10.723, 4.149, 3.275], [3.834, 8.049, 1.802], [8.395, 5.265, 7.475], [0.954, 7.113, 8.399], [0.833, 0.494, 3.823], [0.891, 0.26, 6.411], [4.188, 7.453, 8.666], [0.952, 9.704, 8.094], [9.226, 5.99, 4.422], [9.096, 2.914, 8.415], [11.001, 8.493, 10.153], [3.114, 1.434, 1.497], [10.623, 7.954, 3.698], [6.092, 9.549, 1.45], [4.82, 8.045, 5.235], [4.646, 3.462, 0.667], [4.125, 1.54, 9.879], [2.315, 3.294, 8.784], [2.446, 5.091, 7.004], [5.632, 1.22, 1.73], [8.571, 7.814, 0.397], [6.154, 10.606, 9.705], [6.558, 8.504, 7.152], [4.69, 4.358, 8.546], [6.111, 6.959, 0.74], [8.503, 10.979, 11.282], [8.38, 3.4, 4.409], [4.22, 9.716, 7.196], [6.105, 10.574, 5.576], [3.726, 2.819, 6.525], [8.592, 9.685, 9.07], [8.697, 0.974, 6.57], [4.646, 8.632, 10.854], [9.687, 7.891, 6.199], [8.468, 4.925, 2.192], [7.015, 7.31, 9.662], [1.166, 3.203, 1.783], [3.208, 6.317, 4.055], [10.977, 0.465, 8.799], [5.037, 5.373, 5.655], [2.177, 0.593, 8.636], [10.949, 10.097, 2.376], [10.419, 4.266, 0.602], [7.964, 0.922, 9.2], [2.222, 8.655, 10.13], [10.683, 5.068, 8.774], [6.583, 2.32, 7.495], [7.968, 5.346, 11.109], [9.853, 1.059, 2.796], [1.585, 2.132, 10.827], [8.192, 2.853, 0.296], [0.547, 0.712, 1.171], [5.791, 6.343, 3.347], [10.668, 3.983, 6.492]], "Si": [[4.763, 6.525, 4.551], [10.381, 7.001, 5.078], [8.063, 1.778, 7.788], [8.714, 4.29, 0.689], [1.666, 1.882, 0.998], [5.431, 9.26, 6.214], [0.077, 4.445, 1.864], [9.146, 4.555, 3.662], [10.11, 9.494, 3.672], [2.603, 1.892, 9.539], [5.165, 8.34, 0.992], [7.424, 6.912, 11.147], [9.658, 4.311, 7.735], [4.531, 2.381, 1.856], [0.83, 10.78, 5.059], [7.749, 10.847, 9.809], [11.209, 0.295, 2.546], [0.795, 11.341, 8.042], [3.416, 3.955, 7.671], [3.512, 7.616, 10.11], [0.867, 8.502, 9.23]], "Sr": [[4.691, 0.625, 7.425], [6.028, 3.249, 5.186], [7.602, 0.018, 2.164], [8.403, 10.021, 6.383], [6.042, 3.131, 10.153], [1.096, 5.272, 10.341], [2.521, 4.106, 4.749], [6.109, 6.051, 7.67], [4.552, 11.136, 0.09], [10.271, 1.988, 5.171], [7.715, 7.487, 2.785], [2.601, 7.882, 6.624], [4.071, 5.535, 1.664], [1.715, 7.857, 2.939], [9.322, 7.312, 8.498], [10.002, 1.634, 10.565]]}}, "run_times": ["melt and quench on the learned potential PET-MAD-S 1.6 (with VASP's single points, to correct its pressure), 6 runs (98 to 103 atoms): 3,276 to 8,802 s each on 4 vCPUs (AMD EPYC, Intel Xeon).", "r²SCAN+rVV10 relaxation in VASP, 6 runs (98 to 103 atoms): 532 to 1,218 s each on 16 vCPUs (AMD EPYC, Intel Xeon).", "r²SCAN response to a field in VASP, 4 runs (98 to 103 atoms): 880 to 2,177 s each on 16 vCPUs (AMD EPYC, Intel Xeon).", "r²SCAN+rVV10 force constants in VASP, 4 runs (98 to 103 atoms): 566 to 735 s each on 16 vCPUs (AMD EPYC, Intel Xeon).", "r²SCAN+rVV10 elastic constants in VASP, 6 runs (98 to 103 atoms): 838 to 1,293 s each on 16 vCPUs (AMD EPYC, Intel Xeon).", "HSE06 levels in VASP, 4 runs (98 to 103 atoms): 217 to 267 s each on 16 vCPUs (AMD EPYC, Intel Xeon).", "r²SCAN optical spectrum in VASP, 4 runs (98 to 103 atoms): 422 to 1,523 s each on 16 vCPUs (AMD EPYC, Intel Xeon).", "r²SCAN response to a field in VASP (again, by damped steps, as the Born charges had missed their sum rule), 2 runs (101 to 103 atoms): 2,759 to 3,223 s each on 16 vCPUs (AMD EPYC)."]}